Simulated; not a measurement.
{"material": "amorphous Si₄₄Se₅₆", "family": "selector and phase-change alloys", "design": {"base": "Se", "second": "Si", "second_percent": 44, "third": null, "third_percent": 0, "fourth": null, "fourth_percent": 0}, "nominal_atomic_percent": {"Se": 56.0, "Si": 44.0}, "method": "One cell of this glass, which learned potentials quenched from the melt and DFT then relaxed. One cell's values scatter about the glass's. The melts were cooled under a load, which was chosen to bring six trial glasses near their measured densities. So fast a quench leaves more disorder than a real glass has, and the composition may really crystallise or unmix. VASP then calculated the cells in r²SCAN+rVV10 at one k-point, without spin. A cell counts as relaxed if no force is over 0.15 eV/Å. A learned potential proposes how the ions follow a strain or a field, and directions in which it slides are pinned. That can leave one cell's modulus a fifth too high. The moduli are Voigt's averages, an upper bound. Neighbours are counted within 0.4 Å of the sum of their covalent radii but not across four-membered rings, and their means are over the atoms. The mean bond length averages each kind of bond's median. The formation energy is from the elements' crystals and molecules, whose runs had their own cutoff and k-meshes, with no correction. The electrons' responses are plain r²SCAN's. The spectrum is of independent electrons on a finer mesh, with the empty bands raised by HSE06's shift. Tauc's line is fitted where α is 100,000 to 400,000 per cm. The index is at 1550 nm, from that spectrum alone. The index leaves out the defects' absorption, below the Tauc gap or under 0.25 eV in r²SCAN. A nearly gapless cell's index can be a fifth from the others'.", "check_against_measurements": {"summary": "Against measurements on chalcogenide films and glasses, this method's mean error, and its root-mean-square error in a change, were: density 3% low and 4% (32 cases, and 1 with no value); Young's modulus 14% low and 20% (32 cases); index 7% high and 11% (18 cases); dielectric constant κ 4% high and 24% (8 cases, and 2 with no value); Tauc gap 22% low and 29% (27 cases). Over amorphous materials of all sorts, they were 1% high and 2% for 50 bond lengths, and 1% high and 13% for 53 coordination numbers. Between like materials the Tauc gap did no better than predicting no change. There were too few cases to judge dielectric constant κ. No formation energy or thermal conductivity was compared.", "properties": {"density": {"bar": "met", "least_change_taken_as_resolved": "10%"}, "Young's modulus": {"bar": "missed, with an error in a change of 20%, against a bar of 13% and 44% for predicting no change", "least_change_taken_as_resolved": "22%"}, "refractive index": {"bar": "missed, with an error in a change of 11%, against a bar of 3.5% and 22% for predicting no change", "least_change_taken_as_resolved": "13%"}, "mean bond length": {"bar": "missed, with an error in a change of 2.7% among films, against a bar of 2% and 22% for predicting no change", "least_change_taken_as_resolved": "4%"}, "mean coordination number": {"bar": "missed, with an error in a change of 13% (15% among films), against a bar of 10% and 69% for predicting no change", "least_change_taken_as_resolved": "17%"}}, "failed": {"Tauc gap, between like materials": "an error in a change of 29%, against a bar of 9% and 24% for predicting no change"}}, "atoms_in_the_cell": {"Se": 56, "Si": 44}, "density_g_per_cm3": 3.266, "youngs_modulus_gpa": 24.184, "mean_coordination": 2.88, "mean_bond_length_angstrom": 2.307, "formation_energy_ev_per_atom": -0.293, "bulk_modulus_gpa": 15.688, "shear_modulus_gpa": 9.728, "failures": [], "structure_from_the_learned_potential": {"cubic_cell_side_angstrom": 14.255, "positions_angstrom": {"Se": [[2.671, 8.222, 3.738], [14.188, 10.246, 5.159], [0.725, 3.467, 2.027], [7.348, 4.17, 1.227], [4.091, 12.706, 8.236], [4.318, 12.944, 13.818], [1.353, 4.367, 11.099], [1.27, 11.631, 13.533], [8.173, 4.527, 8.477], [13.119, 3.949, 7.909], [8.262, 8.114, 13.09], [5.298, 2.111, 12.991], [7.388, 12.058, 7.909], [3.301, 7.574, 12.087], [13.841, 9.343, 1.704], [1.807, 1.424, 13.29], [12.642, 3.151, 13.342], [2.437, 1.881, 8.384], [7.427, 1.705, 3.837], [5.683, 2.818, 6.631], [7.788, 0.209, 0.644], [3.42, 4.974, 0.134], [0.105, 6.435, 13.651], [12.885, 5.014, 4.4], [9.354, 9.539, 5.495], [2.811, 1.042, 3.468], [5.749, 7.501, 1.309], [10.913, 8.028, 9.028], [4.292, 5.464, 8.557], [7.223, 12.184, 4.11], [2.165, 4.754, 5.89], [0.136, 7.68, 9.545], [5.73, 8.386, 5.723], [6.864, 10.963, 1.005], [9.495, 2.166, 11.228], [6.628, 4.792, 11.564], [13.961, 1.792, 5.228], [6.419, 1.347, 9.775], [10.042, 9.909, 2.046], [8.505, 6.519, 3.805], [5.569, 10.391, 11.534], [3.256, 9.207, 9.024], [6.919, 7.981, 9.318], [11.5, 1.802, 2.357], [12.376, 0.58, 8.749], [12.123, 14.168, 13.101], [0.794, 13.453, 6.58], [10.258, 2.03, 5.947], [11.76, 11.235, 7.673], [11.982, 8.59, 12.579], [13.602, 12.984, 2.151], [2.459, 11.684, 2.632], [10.882, 12.813, 4.233], [0.948, 12.232, 9.896], [11.836, 5.265, 10.972], [5.077, 4.893, 3.83]], "Si": [[12.683, 10.495, 11.478], [11.219, 10.213, 9.654], [1.192, 9.901, 3.27], [10.813, 13.257, 8.063], [12.889, 0.485, 0.933], [2.874, 0.008, 7.059], [5.531, 0.489, 0.326], [7.604, 8.531, 4.383], [8.155, 0.314, 10.867], [6.701, 5.877, 2.582], [7.573, 9.238, 11.177], [9.932, 13.968, 6.002], [0.734, 10.644, 11.527], [8.764, 10.018, 0.108], [3.461, 11.717, 4.716], [12.249, 2.022, 7.028], [1.632, 11.358, 6.198], [6.07, 0.83, 5.474], [13.622, 11.333, 0.55], [8.913, 12.864, 9.428], [6.181, 9.289, 2.631], [0.027, 4.016, 5.956], [4.465, 9.626, 4.202], [8.005, 13.342, 12.913], [4.33, 1.732, 1.886], [0.07, 2.158, 0.269], [3.472, 2.706, 14.215], [6.483, 5.706, 9.488], [6.156, 11.864, 13.13], [7.693, 3.198, 10.277], [9.302, 11.182, 3.927], [2.075, 5.78, 12.736], [7.64, 13.411, 6.074], [2.347, 11.193, 8.415], [11.918, 11.872, 13.221], [1.813, 8.701, 10.741], [3.654, 3.537, 7.372], [9.233, 10.901, 10.696], [5.988, 3.119, 2.742], [4.009, 14.07, 5.003], [9.609, 11.624, 12.911], [12.369, 7.435, 10.644], [13.671, 4.805, 12.231], [13.17, 3.016, 3.308]]}}, "structure_relaxed_by_dft": {"cubic_cell_side_angstrom": 14.222, "positions_angstrom": {"Se": [[2.769, 8.258, 3.725], [14.203, 10.191, 5.204], [0.615, 3.368, 1.969], [7.375, 4.169, 1.219], [4.101, 12.709, 8.269], [4.366, 12.75, 14.066], [1.379, 4.29, 11.028], [1.222, 11.589, 13.498], [8.106, 4.503, 8.588], [13.225, 4.061, 7.875], [7.966, 7.803, 12.582], [5.295, 1.925, 12.956], [7.466, 12.034, 7.965], [3.289, 7.503, 12.062], [13.849, 9.293, 1.73], [1.804, 1.289, 13.307], [12.604, 3.01, 13.114], [2.389, 1.924, 8.283], [7.47, 1.756, 3.875], [5.677, 2.837, 6.654], [7.832, 0.076, 0.732], [3.375, 4.857, 0.141], [0.067, 6.326, 13.567], [12.817, 5.002, 4.315], [9.526, 9.641, 5.267], [2.855, 1.088, 3.499], [5.699, 7.486, 1.291], [10.967, 8.049, 8.838], [4.24, 5.569, 8.222], [7.394, 12.341, 4.2], [2.171, 4.674, 5.66], [0.177, 7.625, 9.483], [5.874, 8.496, 5.641], [7.16, 10.728, 0.914], [9.21, 2.199, 11.467], [6.15, 4.69, 11.417], [13.775, 1.77, 5.205], [6.403, 1.18, 9.714], [10.321, 11.211, 1.92], [8.582, 6.635, 3.677], [5.471, 10.433, 11.445], [3.267, 9.194, 9.03], [6.705, 7.958, 9.019], [11.322, 1.827, 2.269], [12.41, 0.725, 8.89], [11.862, 14.004, 13.1], [0.804, 13.423, 6.569], [10.134, 2.27, 6.247], [11.738, 11.368, 7.722], [11.881, 8.445, 12.476], [13.577, 12.979, 2.152], [2.406, 11.75, 2.679], [11.071, 13.14, 4.685], [0.898, 12.159, 9.876], [11.791, 5.214, 10.829], [5.167, 4.934, 3.874]], "Si": [[12.599, 10.405, 11.491], [11.181, 10.206, 9.617], [1.224, 9.897, 3.283], [10.805, 13.37, 8.287], [12.722, 0.428, 0.921], [2.876, 0.02, 7.05], [5.592, 0.379, 0.414], [7.724, 8.68, 4.23], [8.074, 0.229, 11.012], [6.743, 5.916, 2.549], [7.394, 9.154, 10.924], [9.888, 14.183, 6.3], [0.68, 10.578, 11.519], [8.957, 9.243, 0.056], [3.506, 11.71, 4.709], [12.203, 2.151, 7.143], [1.679, 11.33, 6.205], [6.084, 0.871, 5.494], [13.547, 11.284, 0.582], [8.922, 12.811, 9.582], [6.233, 9.333, 2.494], [0.021, 3.985, 5.84], [4.575, 9.676, 4.145], [8.013, 13.092, 12.996], [4.393, 1.723, 1.92], [14.209, 2.049, 0.205], [3.485, 2.586, 14.179], [6.316, 5.705, 9.379], [6.154, 11.659, 13.214], [7.466, 3.133, 10.312], [9.581, 11.541, 3.929], [2.064, 5.695, 12.687], [7.651, 13.466, 6.191], [2.363, 11.176, 8.424], [11.755, 11.709, 13.263], [1.808, 8.661, 10.718], [3.605, 3.562, 7.234], [9.17, 10.762, 10.687], [6.031, 3.15, 2.764], [4.042, 14.06, 5.016], [9.491, 11.206, 12.986], [12.343, 7.384, 10.506], [13.625, 4.726, 12.099], [13.006, 2.973, 3.254]]}}, "run_times": ["melt and quench on a learned NEP in LAMMPS, and an anneal on PET-MAD-S 1.6, 6 runs (100 atoms): 1,025 to 1,618 s each on 4 vCPUs (AMD EPYC).", "r²SCAN+rVV10 relaxation in VASP, 6 runs (100 atoms): 520 to 2,048 s each on 16 vCPUs (AMD EPYC, Intel Xeon).", "r²SCAN response to a field in VASP, 4 runs (100 atoms): 1,579 to 2,584 s each on 16 vCPUs (AMD EPYC, Intel Xeon).", "r²SCAN+rVV10 force constants in VASP, 4 runs (100 atoms): 513 to 902 s each on 16 vCPUs (AMD EPYC, Intel Xeon).", "r²SCAN+rVV10 elastic constants in VASP, 6 runs (100 atoms): 1,045 to 1,796 s each on 16 vCPUs (AMD EPYC, Intel Xeon).", "HSE06 levels in VASP, 4 runs (100 atoms): 82 to 238 s each on 16 vCPUs (AMD EPYC, Intel Xeon).", "r²SCAN optical spectrum in VASP, 4 runs (100 atoms): 443 to 926 s each on 16 vCPUs (AMD EPYC, Intel Xeon)."]}